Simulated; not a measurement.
{"material": "amorphous SiO₂/largely crystalline HfO₂ with an oxide layer of 75% Pm and 25% W", "family": "dipole layers between amorphous silica and largely crystalline hafnia", "design": {"dopant": "W", "codopant": "Pm", "share": 75}, "added_cations_1e14_per_cm2": {"Pm": 5.44, "W": 1.81}, "method": "Learned potentials made this structure. NEP89 quenched the two films, and PET-MAD relaxed them, and then, with every mass set to 25 u, melted the middle of the stack at 5000 K, held it at 3200 K for 4.5 ps, cooled it to 1400 K in 9 ps and then to 100 K, and relaxed it. r²SCAN in our DFT code at 500 eV (PAW, Γ point, dipole correction) then relaxed it for up to 12 steps, towards 0.12 eV/Å. Atoms tagged 0 stayed where the potentials put them, and those tagged 2 moved as one body. The undoped stacks' and crystalline oxides' values were calculated beforehand in our DFT code, with the same PAW files. A threshold shift is the vacuum step of a blank, which is the same stack with a layer of HfO₂, less this stack's. The learned potential is poor for open 4f shells, so it melted La in place of Pm, and only the DFT relaxation tells the two apart. There Pm is trivalent, with its 4f electrons held in the core, so their levels are left out of the gap.", "check_against_measurements": "This method missed its check: for six elements, differences between mean shifts were 0.32 V off, where 0.25 was allowed and predicting no change gives 0.44. That supports a large change's direction, and not its size. The other quantities are unchecked. No measured shift was compared for Pm. No measured shift was compared for W.", "limits": "There is no silicon channel, gate metal or fixed charge, and the layer was put at the interface by hand. The potentials have no explicit long-range electrostatics. PET-MAD's energies favour large dipoles more than r²SCAN's do, so it probably exaggerates differences between layers. The slab's free faces can set its gap. The melt's height is fixed by an assumed volume for each oxide, which the added thickness mostly repeats.", "note": "This is one small glass. Its step scatters from glass to glass by 0.6 to 1.2 V, depending on the layer, so only the mean of many is a prediction. A state's shares are as our DFT code divides it among the atoms, and another division would give other shares.", "caution": "Some of these results are doubtful; see the notes after them.", "zero_of_the_shifts": "The blank only adds HfO₂ to HfO₂, which should shift nothing, yet its vacuum step lies 0.26 ± 0.05 V from that of the stack with no layer, for an unknown cause. So the zero of these shifts is unsure by about that much, and those from the blank were mostly more negative than the measured ones.", "threshold_shift_of_all_cells_V": {"mean": -0.418, "standard_error": 0.075, "cells": 128, "mean_from_the_stack_with_no_layer": -0.153}, "r2SCAN": {"vacuum_step_hafnia_less_silica_eV": -1.478, "slab_gap_eV": 3.944, "highest_filled_state_shares": {"O": 0.95, "Si": 0.02, "Hf": 0.01, "Pm": 0.02, "W": 0.0}, "lowest_empty_state_shares": {"O": 0.39, "Si": 0.0, "Hf": 0.04, "Pm": 0.05, "W": 0.51}, "threshold_shift_V": 0.594, "largest_force_left_eV_per_angstrom": 0.478, "dopants": {"Pm": {"effective_coordination_number": 5.45, "oxygen_bond_angstrom": 2.342, "share_of_its_oxygens_on_Si": 0.36, "share_of_its_oxygens_on_Hf": 0.43}, "W": {"effective_coordination_number": 4.1, "oxygen_bond_angstrom": 1.794, "share_of_its_oxygens_on_Si": 0.0, "share_of_its_oxygens_on_Hf": 0.25}}, "Si_O_Si_bridges": 44, "oxygens_on_one_Si": 8, "O_O_bonds": 0}, "structure_from_the_learned_potentials": {"cell_angstrom": [10.5, 10.5, 30.0], "elements": "O Si O O O O Si O O O Si O O Si O O Si Si Si O O Si O O O Si Si O Si O O O Si O O Si Si O O Si O Si O Si O O O O Si Si O O Si O O Si O O Si O O O O O O O Si O O O Si O O O Hf O O O O O Hf O O Hf O O Hf O O O Hf O O O Hf O O O Hf O Hf O O O O O O O O O O O Hf O O Hf Hf Hf O O Hf O O Hf Hf Hf Hf Hf Hf Hf O O O Hf Hf Hf O O O O O O Hf O O Pm Pm O O O Pm Pm O O O O Pm O W O W O O Pm O O O", "tags": "01001000101100110111010010110011010010011000100000010010000101110110111111221222111211221221211221211122211212222211212222212122211111112111121211111111111111111111111", "positions_angstrom": [[7.891, 5.193, 6.469], [9.303, 1.815, 10.597], [6.822, 0.282, 8.198], [1.609, 0.13, 8.149], [3.036, 7.602, 14.857], [0.536, 1.276, 6.028], [8.693, 3.921, 7.133], [8.406, 7.182, 8.17], [3.334, 9.332, 12.243], [0.491, 7.145, 8.062], [8.84, 4.651, 10.239], [7.811, 1.762, 10.011], [2.058, 3.404, 5.519], [9.74, 7.282, 9.109], [9.646, 6.102, 10.29], [6.861, 8.997, 10.276], [4.563, 2.6, 8.407], [2.387, 8.243, 11.513], [2.035, 6.681, 13.99], [7.316, 4.773, 10.715], [5.439, 8.671, 7.902], [9.903, 9.372, 11.258], [3.94, 5.146, 5.38], [1.858, 6.798, 5.789], [0.537, 7.2, 14.384], [4.308, 0.776, 6.079], [6.024, 5.708, 11.108], [0.897, 8.911, 11.627], [6.03, 9.64, 9.052], [7.02, 7.79, 5.996], [3.964, 1.285, 12.118], [2.148, 0.71, 13.961], [7.302, 1.797, 8.465], [9.73, 8.773, 9.75], [4.41, 7.724, 5.634], [0.564, 7.515, 6.466], [7.07, 8.528, 11.839], [9.622, 7.086, 5.838], [4.414, 2.258, 5.33], [3.776, 1.03, 10.534], [6.283, 9.133, 13.042], [1.221, 1.483, 8.951], [6.127, 2.892, 8.505], [3.434, 6.524, 6.116], [5.03, 4.918, 12.074], [3.928, 3.719, 7.453], [5.436, 10.142, 5.721], [4.317, 1.161, 7.67], [8.194, 6.815, 6.59], [3.628, 3.622, 5.864], [8.135, 2.38, 7.181], [1.391, 2.746, 15.64], [0.884, 2.815, 6.448], [3.536, 6.479, 7.726], [10.181, 1.591, 9.274], [1.424, 10.497, 6.527], [8.848, 4.271, 8.694], [2.868, 0.084, 5.791], [5.616, 8.594, 6.285], [9.547, 3.386, 11.083], [0.703, 9.109, 6.208], [6.854, 6.898, 11.892], [4.106, 2.534, 9.942], [4.748, 10.409, 9.882], [10.112, 3.799, 6.36], [2.125, 1.189, 10.292], [3.593, 6.426, 9.368], [1.507, 2.741, 7.964], [5.193, 6.336, 9.842], [8.734, 8.627, 12.135], [3.439, 0.146, 13.228], [2.815, 5.184, 10.022], [1.259, 9.04, 18.993], [10.054, 8.932, 20.794], [10.04, 0.703, 23.14], [8.292, 10.087, 22.854], [0.823, 3.969, 19.591], [6.54, 9.765, 24.665], [8.291, 7.363, 22.662], [8.288, 2.114, 22.654], [9.989, 5.372, 18.795], [6.63, 9.314, 17.169], [8.595, 4.045, 19.654], [4.789, 8.618, 24.243], [5.019, 6.16, 16.05], [6.548, 0.898, 20.986], [1.289, 8.619, 24.246], [1.288, 4.841, 22.856], [9.859, 6.724, 17.087], [4.789, 10.088, 22.851], [8.289, 3.364, 24.24], [6.247, 3.354, 20.267], [8.29, 4.838, 22.854], [7.021, 4.828, 14.516], [8.323, 7.711, 20.634], [3.04, 2.072, 24.61], [3.044, 7.323, 24.618], [8.117, 6.564, 18.869], [6.539, 5.952, 23.145], [3.003, 6.214, 20.977], [10.059, 10.28, 19.149], [9.954, 4.572, 14.455], [4.787, 4.84, 22.855], [6.536, 7.324, 24.613], [6.538, 2.072, 24.608], [1.339, 1.066, 18.92], [4.785, 0.918, 18.88], [4.786, 7.365, 22.658], [3.024, 8.72, 20.763], [4.787, 2.114, 22.654], [10.036, 2.071, 24.613], [1.289, 10.089, 22.853], [3.039, 0.703, 23.139], [1.286, 7.367, 22.664], [4.69, 8.844, 18.959], [8.14, 2.234, 20.452], [8.291, 8.617, 24.244], [6.748, 5.069, 19.359], [3.038, 9.765, 24.666], [1.286, 2.116, 22.656], [4.788, 3.364, 24.24], [10.041, 9.764, 24.669], [10.037, 7.322, 24.622], [1.267, 7.662, 20.584], [10.039, 5.954, 23.148], [1.413, 2.316, 20.464], [1.288, 3.367, 24.242], [6.541, 0.701, 23.138], [3.038, 5.955, 23.147], [6.421, 10.004, 19.05], [10.025, 1.301, 20.864], [3.272, 3.26, 20.145], [3.027, 0.873, 20.991], [8.441, 8.16, 17.174], [4.732, 7.515, 20.532], [4.769, 2.029, 20.56], [6.538, 4.513, 24.668], [6.653, 6.185, 21.069], [10.117, 4.102, 17.158], [9.977, 6.306, 20.886], [4.993, 6.065, 19.081], [10.038, 4.512, 24.67], [3.04, 10.073, 19.166], [3.037, 4.513, 24.67], [2.946, 7.823, 10.043], [5.404, 8.521, 15.18], [2.945, 5.018, 18.752], [6.483, 8.693, 20.678], [9.904, 9.526, 17.162], [4.659, 3.324, 15.616], [8.826, 6.482, 13.854], [1.356, 8.042, 16.686], [6.689, 4.35, 17.405], [8.33, 9.056, 19.08], [1.88, 5.475, 16.578], [9.647, 0.49, 11.482], [3.183, 1.294, 15.97], [2.081, 5.036, 14.041], [0.699, 4.347, 15.732], [8.227, 1.015, 18.929], [5.856, 4.634, 15.827], [7.728, 7.66, 15.359], [2.947, 9.861, 17.121], [2.995, 4.141, 11.972], [2.358, 6.859, 12.366], [1.226, 6.532, 18.907], [4.5, 0.029, 14.451]]}, "structure_after_r2SCAN": {"cell_angstrom": [10.5, 10.5, 30.0], "elements": "O Si O O O O Si O O O Si O O Si O O Si Si Si O O Si O O O Si Si O Si O O O Si O O Si Si O O Si O Si O Si O O O O Si Si O O Si O O Si O O Si O O O O O O O Si O O O Si O O O Hf O O O O O Hf O O Hf O O Hf O O O Hf O O O Hf O O O Hf O Hf O O O O O O O O O O O Hf O O Hf Hf Hf O O Hf O O Hf Hf Hf Hf Hf Hf Hf O O O Hf Hf Hf O O O O O O Hf O O Pm Pm O O O Pm Pm O O O O Pm O W O W O O Pm O O O", "tags": "01001000101100110111010010110011010010011000100000010010000101110110111111221222111211221221211221211122211212222211212222212122211111112111121211111111111111111111111", "positions_angstrom": [[7.891, 5.193, 6.469], [9.296, 1.817, 10.6], [6.822, 0.282, 8.198], [1.609, 0.13, 8.149], [2.761, 7.83, 14.865], [0.536, 1.276, 6.028], [8.693, 3.921, 7.133], [8.406, 7.182, 8.17], [3.204, 9.618, 12.046], [0.491, 7.145, 8.062], [8.855, 4.656, 10.234], [7.81, 1.769, 10.006], [2.058, 3.404, 5.519], [9.74, 7.282, 9.109], [9.675, 6.099, 10.279], [6.898, 8.936, 10.204], [4.563, 2.6, 8.407], [2.375, 8.361, 11.428], [1.971, 6.81, 13.891], [7.331, 4.81, 10.689], [5.439, 8.671, 7.902], [9.851, 9.366, 11.262], [3.94, 5.146, 5.38], [1.858, 6.798, 5.789], [0.401, 7.215, 14.143], [4.308, 0.776, 6.079], [6.048, 5.722, 11.119], [0.845, 8.888, 11.602], [6.03, 9.64, 9.052], [7.02, 7.79, 5.996], [3.989, 1.47, 12.078], [2.07, 1.037, 13.819], [7.302, 1.797, 8.465], [9.69, 8.772, 9.75], [4.41, 7.724, 5.634], [0.564, 7.515, 6.466], [7.037, 8.535, 11.789], [9.622, 7.086, 5.838], [4.414, 2.258, 5.33], [3.779, 1.049, 10.523], [6.054, 9.233, 12.774], [1.221, 1.483, 8.951], [6.127, 2.892, 8.505], [3.434, 6.524, 6.116], [5.112, 4.903, 12.118], [3.928, 3.719, 7.453], [5.436, 10.142, 5.721], [4.317, 1.161, 7.67], [8.194, 6.815, 6.59], [3.628, 3.622, 5.864], [8.135, 2.38, 7.181], [1.683, 3.022, 15.789], [0.884, 2.815, 6.448], [3.536, 6.479, 7.726], [10.183, 1.59, 9.28], [1.424, 10.497, 6.527], [8.848, 4.271, 8.694], [2.868, 0.084, 5.791], [5.616, 8.594, 6.285], [9.54, 3.387, 11.075], [0.703, 9.109, 6.208], [6.865, 6.901, 11.939], [4.074, 2.562, 9.921], [4.787, 10.442, 9.894], [10.112, 3.799, 6.36], [2.129, 1.189, 10.284], [3.585, 6.432, 9.386], [1.507, 2.741, 7.964], [5.186, 6.357, 9.88], [8.68, 8.642, 12.161], [3.323, 0.366, 13.123], [2.838, 5.203, 10.095], [0.648, 9.16, 18.631], [9.421, 9.054, 20.408], [9.402, 0.836, 22.73], [7.654, 10.22, 22.443], [0.173, 4.159, 19.417], [5.902, 9.898, 24.254], [7.653, 7.496, 22.25], [7.649, 2.246, 22.243], [9.393, 5.426, 18.368], [6.04, 9.304, 16.775], [7.94, 4.116, 19.108], [4.151, 8.75, 23.832], [4.834, 6.09, 14.854], [5.912, 1.018, 20.557], [0.65, 8.752, 23.835], [0.65, 4.973, 22.445], [9.279, 6.743, 16.474], [4.151, 10.221, 22.44], [7.65, 3.497, 23.829], [5.617, 3.504, 19.863], [7.652, 4.971, 22.443], [7.196, 4.635, 14.331], [7.706, 7.8, 20.216], [2.402, 2.205, 24.199], [2.406, 7.456, 24.208], [7.542, 6.649, 18.403], [5.901, 6.085, 22.734], [2.358, 6.328, 20.578], [9.447, 10.392, 18.741], [10.039, 4.48, 14.159], [4.149, 4.972, 22.444], [5.898, 7.457, 24.202], [5.9, 2.205, 24.197], [0.663, 1.181, 18.575], [4.196, 1.08, 18.386], [4.147, 7.497, 22.248], [2.39, 8.826, 20.391], [4.149, 2.246, 22.243], [9.397, 2.204, 24.202], [0.65, 10.222, 22.442], [2.4, 0.836, 22.728], [0.648, 7.499, 22.253], [4.059, 9.014, 18.596], [7.506, 2.347, 20.017], [7.652, 8.749, 23.834], [6.093, 5.193, 18.887], [2.4, 9.898, 24.255], [0.647, 2.249, 22.245], [4.15, 3.497, 23.829], [9.403, 9.896, 24.258], [9.398, 7.454, 24.211], [0.61, 7.795, 20.194], [9.4, 6.087, 22.737], [0.779, 2.439, 20.082], [0.649, 3.499, 23.831], [5.903, 0.834, 22.727], [2.4, 6.087, 22.736], [5.834, 10.092, 18.626], [9.365, 1.426, 20.467], [2.644, 3.293, 19.569], [2.429, 1.003, 20.593], [7.912, 8.212, 16.78], [4.113, 7.659, 20.122], [4.162, 2.15, 20.119], [5.9, 4.645, 24.257], [6.037, 6.291, 20.624], [10.035, 4.237, 16.854], [9.327, 6.421, 20.504], [4.33, 6.207, 18.661], [9.4, 4.644, 24.259], [2.386, 10.212, 18.811], [2.399, 4.645, 24.259], [2.938, 7.871, 9.981], [5.118, 8.489, 14.735], [2.264, 5.211, 18.551], [5.87, 8.804, 20.266], [9.368, 9.575, 16.787], [4.563, 3.21, 14.702], [8.738, 6.424, 13.913], [0.86, 8.195, 16.37], [5.88, 4.477, 16.95], [7.725, 9.154, 18.679], [1.621, 5.832, 16.35], [9.619, 0.485, 11.481], [3.181, 1.344, 15.837], [2.083, 5.158, 13.914], [0.728, 4.472, 15.488], [7.581, 1.12, 18.504], [5.636, 4.566, 15.145], [7.307, 7.757, 14.952], [2.264, 10.069, 16.802], [3.128, 4.114, 12.009], [2.527, 7.056, 12.364], [0.527, 6.688, 18.501], [4.332, 0.084, 14.35]]}, "notes_on_the_results": {"known_limit": "Where our DFT code holds a lanthanide's 4f shell in the core, it uses pslibrary's PAW files with an added f projector. That projector was set by agreement with VASP, so a repeat in VASP isn't wholly independent. "}, "run_times": ["melt and quench of 2 cells with the learned potential PET-MAD, 64 runs (167 atoms): 3,200 to 5,192 s each on 4 vCPUs (AMD EPYC, Intel Xeon).", "r²SCAN relaxation in our DFT code, 128 runs (167 atoms): 168 to 844 s each on 16 vCPUs (AMD EPYC, Intel Xeon).", "HSE06 single point in our DFT code, 4 runs (167 atoms): 476 to 1,114 s each on 16 vCPUs (AMD EPYC, Intel Xeon)."]}